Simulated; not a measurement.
{"series": "A molecule breaks one of a surface atom's bonds (the etchant: HF; the proton's relay: H₂O; the surface: Si₀.₅Ge₀.₅(100)-(2×1), with one H on each dimer atom; the site: 3; the atom's end groups: F; the atom's bonds to the solid: 3; the kind of bond: one to the solid)", "what_changes": "the bond", "about": "These values are gathered from the members' own records, and the series may have further members that aren't given here. A pair of members is compared in the methods that have both. The methods disagree on it if two put it in opposite orders, each by more than any stated margin, and it's otherwise too close to tell if one is within that margin. Signs are counted likewise. A percentage is null where the mean size is within the margin. Agreement between methods doesn't show that they're right.", "quantities": [{"quantity": "the barrier from the lowest earlier minimum on the surface to the saddle, in eV", "methods_and_checks": ["Plane-wave PAW DFT on slabs in the DFT code, with no zero-point terms. A learned potential proposed the structures, r²SCAN+rVV10 converged them, and any other method is a single point on those. Where 17 saddles from the same search were set against experiments, mostly for small molecules on silicon and metals, r²SCAN+rVV10's energy from the gas was off by 0.38 eV on average (70% of their mean size), and too low in 16. Against seven measured activation energies of eliminations from silanes, halodisilanes and germanes in the gas, r²SCAN+rVV10 with zero-point terms was off by 0.18 eV on average (8%), and missed our mark on the changes between like reactions (0.28 eV off, or about 100% of their mean size). On those molecules ωB97M-V (7%) and CCSD(T) (5%) met our marks. The highest step of one atom's removal didn't predict the measured activation energies of eight whole etches of Si and SiO₂, and missed our mark. Three of those, all by halogens or their atoms, had a stage for which no path to a stable product was found, and the other five were off by 0.8 eV on average (about 80%). RPBE has no dispersion term, so can put a state that dispersion binds, as it does a large adsorbed molecule, far too high. The methods' agreement is therefore also counted without it."], "members": [{"member": "to *Si (a back bond)", "note": "Its own record lists a doubt.", "r²SCAN+rVV10": 1.73, "HSE06-D3(BJ)": 1.97, "rev-vdW-DF2": 1.63, "RPBE": 1.95, "ωB97M-V": 2.09}, {"member": "to *SiH (a dimer bond)", "note": "Its own record lists a doubt.", "r²SCAN+rVV10": 1.51, "HSE06-D3(BJ)": 1.59, "rev-vdW-DF2": 1.47, "RPBE": 1.81, "ωB97M-V": 1.7}], "agreement": {"margin": 0.03, "all methods but RPBE": {"on_each_member's_sign": {"agree": 2, "disagree": 0}, "on_each_pair's_order": {"agree": 1, "disagree": 0}}, "all methods": {"on_each_member's_sign": {"agree": 2, "disagree": 0}, "on_each_pair's_order": {"agree": 1, "disagree": 0}}, "HSE06-D3(BJ) against r²SCAN+rVV10": {"on_each_member's_sign": {"agree": 2, "disagree": 0}, "on_each_pair's_order": {"agree": 1, "disagree": 0}, "mean_difference": 0.16, "mean_absolute_difference_as_percent_of_the_mean_size": 9.9, "mean_absolute_difference_in_changes_between_members_as_percent_of_their_mean_size": 72.7}, "rev-vdW-DF2 against r²SCAN+rVV10": {"on_each_member's_sign": {"agree": 2, "disagree": 0}, "on_each_pair's_order": {"agree": 1, "disagree": 0}, "mean_difference": -0.07, "mean_absolute_difference_as_percent_of_the_mean_size": 4.3, "mean_absolute_difference_in_changes_between_members_as_percent_of_their_mean_size": 27.3}, "ωB97M-V against r²SCAN+rVV10": {"on_each_member's_sign": {"agree": 2, "disagree": 0}, "on_each_pair's_order": {"agree": 1, "disagree": 0}, "mean_difference": 0.275, "mean_absolute_difference_as_percent_of_the_mean_size": 17.0, "mean_absolute_difference_in_changes_between_members_as_percent_of_their_mean_size": 77.3}, "RPBE against r²SCAN+rVV10": {"on_each_member's_sign": {"agree": 2, "disagree": 0}, "on_each_pair's_order": {"agree": 1, "disagree": 0}, "mean_difference": 0.26, "mean_absolute_difference_as_percent_of_the_mean_size": 16.0, "mean_absolute_difference_in_changes_between_members_as_percent_of_their_mean_size": 36.4}}}, {"quantity": "the largest rise on the whole way from the reactants to the products, any desorption included, in eV", "methods_and_checks": ["Plane-wave PAW DFT on slabs in the DFT code, with no zero-point terms. A learned potential proposed the structures, r²SCAN+rVV10 converged them, and any other method is a single point on those. Where 17 saddles from the same search were set against experiments, mostly for small molecules on silicon and metals, r²SCAN+rVV10's energy from the gas was off by 0.38 eV on average (70% of their mean size), and too low in 16. Against seven measured activation energies of eliminations from silanes, halodisilanes and germanes in the gas, r²SCAN+rVV10 with zero-point terms was off by 0.18 eV on average (8%), and missed our mark on the changes between like reactions (0.28 eV off, or about 100% of their mean size). On those molecules ωB97M-V (7%) and CCSD(T) (5%) met our marks. The highest step of one atom's removal didn't predict the measured activation energies of eight whole etches of Si and SiO₂, and missed our mark. Three of those, all by halogens or their atoms, had a stage for which no path to a stable product was found, and the other five were off by 0.8 eV on average (about 80%). RPBE has no dispersion term, so can put a state that dispersion binds, as it does a large adsorbed molecule, far too high. The methods' agreement is therefore also counted without it."], "members": [{"member": "to *Si (a back bond)", "note": "Its own record lists a doubt.", "r²SCAN+rVV10": 1.73, "HSE06-D3(BJ)": 1.97, "rev-vdW-DF2": 1.63, "RPBE": 1.95, "ωB97M-V": 2.09}, {"member": "to *SiH (a dimer bond)", "note": "Its own record lists a doubt.", "r²SCAN+rVV10": 1.51, "HSE06-D3(BJ)": 1.59, "rev-vdW-DF2": 1.47, "RPBE": 1.81, "ωB97M-V": 1.7}], "agreement": {"margin": 0.03, "all methods but RPBE": {"on_each_member's_sign": {"agree": 2, "disagree": 0}, "on_each_pair's_order": {"agree": 1, "disagree": 0}}, "all methods": {"on_each_member's_sign": {"agree": 2, "disagree": 0}, "on_each_pair's_order": {"agree": 1, "disagree": 0}}, "HSE06-D3(BJ) against r²SCAN+rVV10": {"on_each_member's_sign": {"agree": 2, "disagree": 0}, "on_each_pair's_order": {"agree": 1, "disagree": 0}, "mean_difference": 0.16, "mean_absolute_difference_as_percent_of_the_mean_size": 9.9, "mean_absolute_difference_in_changes_between_members_as_percent_of_their_mean_size": 72.7}, "rev-vdW-DF2 against r²SCAN+rVV10": {"on_each_member's_sign": {"agree": 2, "disagree": 0}, "on_each_pair's_order": {"agree": 1, "disagree": 0}, "mean_difference": -0.07, "mean_absolute_difference_as_percent_of_the_mean_size": 4.3, "mean_absolute_difference_in_changes_between_members_as_percent_of_their_mean_size": 27.3}, "ωB97M-V against r²SCAN+rVV10": {"on_each_member's_sign": {"agree": 2, "disagree": 0}, "on_each_pair's_order": {"agree": 1, "disagree": 0}, "mean_difference": 0.275, "mean_absolute_difference_as_percent_of_the_mean_size": 17.0, "mean_absolute_difference_in_changes_between_members_as_percent_of_their_mean_size": 77.3}, "RPBE against r²SCAN+rVV10": {"on_each_member's_sign": {"agree": 2, "disagree": 0}, "on_each_pair's_order": {"agree": 1, "disagree": 0}, "mean_difference": 0.26, "mean_absolute_difference_as_percent_of_the_mean_size": 16.0, "mean_absolute_difference_in_changes_between_members_as_percent_of_their_mean_size": 36.4}}}, {"quantity": "the saddle's energy from the gas, in eV", "methods_and_checks": ["Plane-wave PAW DFT on slabs in the DFT code, with no zero-point terms. A learned potential proposed the structures, r²SCAN+rVV10 converged them, and any other method is a single point on those. Where 17 saddles from the same search were set against experiments, mostly for small molecules on silicon and metals, r²SCAN+rVV10's energy from the gas was off by 0.38 eV on average (70% of their mean size), and too low in 16. Against seven measured activation energies of eliminations from silanes, halodisilanes and germanes in the gas, r²SCAN+rVV10 with zero-point terms was off by 0.18 eV on average (8%), and missed our mark on the changes between like reactions (0.28 eV off, or about 100% of their mean size). On those molecules ωB97M-V (7%) and CCSD(T) (5%) met our marks. The highest step of one atom's removal didn't predict the measured activation energies of eight whole etches of Si and SiO₂, and missed our mark. Three of those, all by halogens or their atoms, had a stage for which no path to a stable product was found, and the other five were off by 0.8 eV on average (about 80%). RPBE has no dispersion term, so can put a state that dispersion binds, as it does a large adsorbed molecule, far too high. The methods' agreement is therefore also counted without it."], "members": [{"member": "to *Si (a back bond)", "note": "Its own record lists a doubt.", "r²SCAN+rVV10": 0.68, "HSE06-D3(BJ)": 1.03, "rev-vdW-DF2": 0.67, "RPBE": 1.57, "ωB97M-V": 1.09}, {"member": "to *SiH (a dimer bond)", "note": "Its own record lists a doubt.", "r²SCAN+rVV10": 0.52, "HSE06-D3(BJ)": 0.72, "rev-vdW-DF2": 0.57, "RPBE": 1.4, "ωB97M-V": 0.79}], "agreement": {"margin": 0.03, "all methods but RPBE": {"on_each_member's_sign": {"agree": 2, "disagree": 0}, "on_each_pair's_order": {"agree": 1, "disagree": 0}}, "all methods": {"on_each_member's_sign": {"agree": 2, "disagree": 0}, "on_each_pair's_order": {"agree": 1, "disagree": 0}}, "HSE06-D3(BJ) against r²SCAN+rVV10": {"on_each_member's_sign": {"agree": 2, "disagree": 0}, "on_each_pair's_order": {"agree": 1, "disagree": 0}, "mean_difference": 0.275, "mean_absolute_difference_as_percent_of_the_mean_size": 45.8, "mean_absolute_difference_in_changes_between_members_as_percent_of_their_mean_size": 93.7}, "rev-vdW-DF2 against r²SCAN+rVV10": {"on_each_member's_sign": {"agree": 2, "disagree": 0}, "on_each_pair's_order": {"agree": 1, "disagree": 0}, "mean_difference": 0.02, "mean_absolute_difference_as_percent_of_the_mean_size": 5.0, "mean_absolute_difference_in_changes_between_members_as_percent_of_their_mean_size": 37.5}, "ωB97M-V against r²SCAN+rVV10": {"on_each_member's_sign": {"agree": 2, "disagree": 0}, "on_each_pair's_order": {"agree": 1, "disagree": 0}, "mean_difference": 0.34, "mean_absolute_difference_as_percent_of_the_mean_size": 56.7, "mean_absolute_difference_in_changes_between_members_as_percent_of_their_mean_size": 87.5}, "RPBE against r²SCAN+rVV10": {"on_each_member's_sign": {"agree": 2, "disagree": 0}, "on_each_pair's_order": {"agree": 1, "disagree": 0}, "mean_difference": 0.885, "mean_absolute_difference_as_percent_of_the_mean_size": 147.5, "mean_absolute_difference_in_changes_between_members_as_percent_of_their_mean_size": 6.3}}}, {"quantity": "the adsorption energy, in eV", "methods_and_checks": ["Plane-wave PAW DFT on slabs in the DFT code, with no zero-point terms. A learned potential proposed the structures, r²SCAN+rVV10 converged them, and any other method is a single point on those. Where 17 saddles from the same search were set against experiments, mostly for small molecules on silicon and metals, r²SCAN+rVV10's energy from the gas was off by 0.38 eV on average (70% of their mean size), and too low in 16. Against seven measured activation energies of eliminations from silanes, halodisilanes and germanes in the gas, r²SCAN+rVV10 with zero-point terms was off by 0.18 eV on average (8%), and missed our mark on the changes between like reactions (0.28 eV off, or about 100% of their mean size). On those molecules ωB97M-V (7%) and CCSD(T) (5%) met our marks. The highest step of one atom's removal didn't predict the measured activation energies of eight whole etches of Si and SiO₂, and missed our mark. Three of those, all by halogens or their atoms, had a stage for which no path to a stable product was found, and the other five were off by 0.8 eV on average (about 80%). RPBE has no dispersion term, so can put a state that dispersion binds, as it does a large adsorbed molecule, far too high. The methods' agreement is therefore also counted without it."], "members": [{"member": "to *Si (a back bond)", "note": "Its own record lists a doubt.", "r²SCAN+rVV10": -1.06, "HSE06-D3(BJ)": -0.94, "rev-vdW-DF2": -0.96, "RPBE": -0.38, "ωB97M-V": -1.0}, {"member": "to *SiH (a dimer bond)", "note": "Its own record lists a doubt.", "r²SCAN+rVV10": -0.99, "HSE06-D3(BJ)": -0.87, "rev-vdW-DF2": -0.9, "RPBE": -0.41, "ωB97M-V": -0.92}], "agreement": {"margin": 0.03, "all methods but RPBE": {"on_each_member's_sign": {"agree": 2, "disagree": 0}, "on_each_pair's_order": {"agree": 1, "disagree": 0}}, "all methods": {"on_each_member's_sign": {"agree": 2, "disagree": 0}, "on_each_pair's_order": {"agree": 0, "disagree": 0, "too_close_to_tell": 1}}, "HSE06-D3(BJ) against r²SCAN+rVV10": {"on_each_member's_sign": {"agree": 2, "disagree": 0}, "on_each_pair's_order": {"agree": 1, "disagree": 0}, "mean_difference": 0.12, "mean_absolute_difference_as_percent_of_the_mean_size": 11.7, "mean_absolute_difference_in_changes_between_members_as_percent_of_their_mean_size": 0.0}, "rev-vdW-DF2 against r²SCAN+rVV10": {"on_each_member's_sign": {"agree": 2, "disagree": 0}, "on_each_pair's_order": {"agree": 1, "disagree": 0}, "mean_difference": 0.095, "mean_absolute_difference_as_percent_of_the_mean_size": 9.3, "mean_absolute_difference_in_changes_between_members_as_percent_of_their_mean_size": 14.3}, "ωB97M-V against r²SCAN+rVV10": {"on_each_member's_sign": {"agree": 2, "disagree": 0}, "on_each_pair's_order": {"agree": 1, "disagree": 0}, "mean_difference": 0.065, "mean_absolute_difference_as_percent_of_the_mean_size": 6.3, "mean_absolute_difference_in_changes_between_members_as_percent_of_their_mean_size": 14.3}, "RPBE against r²SCAN+rVV10": {"on_each_member's_sign": {"agree": 2, "disagree": 0}, "on_each_pair's_order": {"agree": 0, "disagree": 0, "too_close_to_tell": 1}, "mean_difference": 0.63, "mean_absolute_difference_as_percent_of_the_mean_size": 61.5, "mean_absolute_difference_in_changes_between_members_as_percent_of_their_mean_size": 142.9}}}, {"quantity": "the reaction energy, in eV", "methods_and_checks": ["Plane-wave PAW DFT on slabs in the DFT code, with no zero-point terms. A learned potential proposed the structures, r²SCAN+rVV10 converged them, and any other method is a single point on those. Where 17 saddles from the same search were set against experiments, mostly for small molecules on silicon and metals, r²SCAN+rVV10's energy from the gas was off by 0.38 eV on average (70% of their mean size), and too low in 16. Against seven measured activation energies of eliminations from silanes, halodisilanes and germanes in the gas, r²SCAN+rVV10 with zero-point terms was off by 0.18 eV on average (8%), and missed our mark on the changes between like reactions (0.28 eV off, or about 100% of their mean size). On those molecules ωB97M-V (7%) and CCSD(T) (5%) met our marks. The highest step of one atom's removal didn't predict the measured activation energies of eight whole etches of Si and SiO₂, and missed our mark. Three of those, all by halogens or their atoms, had a stage for which no path to a stable product was found, and the other five were off by 0.8 eV on average (about 80%). RPBE has no dispersion term, so can put a state that dispersion binds, as it does a large adsorbed molecule, far too high. The methods' agreement is therefore also counted without it."], "members": [{"member": "to *Si (a back bond)", "note": "Its own record lists a doubt.", "r²SCAN+rVV10": -0.15, "HSE06-D3(BJ)": 0.09, "rev-vdW-DF2": -0.06, "RPBE": 0.29, "ωB97M-V": -0.12}, {"member": "to *SiH (a dimer bond)", "note": "Its own record lists a doubt.", "r²SCAN+rVV10": -0.77, "HSE06-D3(BJ)": -0.57, "rev-vdW-DF2": -0.64, "RPBE": -0.23, "ωB97M-V": -0.8}], "agreement": {"margin": 0.03, "all methods but RPBE": {"on_each_member's_sign": {"agree": 1, "disagree": 1}, "on_each_pair's_order": {"agree": 1, "disagree": 0}}, "all methods": {"on_each_member's_sign": {"agree": 1, "disagree": 1}, "on_each_pair's_order": {"agree": 1, "disagree": 0}}, "HSE06-D3(BJ) against r²SCAN+rVV10": {"on_each_member's_sign": {"agree": 1, "disagree": 1}, "on_each_pair's_order": {"agree": 1, "disagree": 0}, "mean_difference": 0.22, "mean_absolute_difference_as_percent_of_the_mean_size": 47.8, "mean_absolute_difference_in_changes_between_members_as_percent_of_their_mean_size": 6.5}, "rev-vdW-DF2 against r²SCAN+rVV10": {"on_each_member's_sign": {"agree": 2, "disagree": 0}, "on_each_pair's_order": {"agree": 1, "disagree": 0}, "mean_difference": 0.11, "mean_absolute_difference_as_percent_of_the_mean_size": 23.9, "mean_absolute_difference_in_changes_between_members_as_percent_of_their_mean_size": 6.5}, "ωB97M-V against r²SCAN+rVV10": {"on_each_member's_sign": {"agree": 2, "disagree": 0}, "on_each_pair's_order": {"agree": 1, "disagree": 0}, "mean_difference": 0.0, "mean_absolute_difference_as_percent_of_the_mean_size": 6.5, "mean_absolute_difference_in_changes_between_members_as_percent_of_their_mean_size": 9.7}, "RPBE against r²SCAN+rVV10": {"on_each_member's_sign": {"agree": 1, "disagree": 1}, "on_each_pair's_order": {"agree": 1, "disagree": 0}, "mean_difference": 0.49, "mean_absolute_difference_as_percent_of_the_mean_size": 106.5, "mean_absolute_difference_in_changes_between_members_as_percent_of_their_mean_size": 16.1}}}]}